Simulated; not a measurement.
{"formula": "WO3", "space_group": "P2_1/c", "property": "point defect", "of": {"defect": "interstitial Zn"}, "method": {"name": "DD-RSH-CAM supercell at one k-point, with the atoms relaxed from where r²SCAN left them after a search in PBEsol, and corrected for its size, with r²SCAN's changes of energy in a larger supercell of 160 atoms", "program": "VASP 6.6.1, with our DFT code for the band gap and the permittivities, and pydefect 0.10.1 for the correction", "known_error": "This sort of defect wasn't checked systematically, but donors' levels deeper than 0.1 eV were 0.4 eV from measured ones on average, and anion vacancies' 0.2 eV; those tests had no larger supercell and no relaxation in the hybrid. This method failed a later check on impurities of many sorts, though it would have passed without the cases in Ge. It missed 6 of 24 measured levels, and we allowed at most a fifth. With each missed one put at a band edge, it was off by 19% of the gap on average, and a guess of mid-gap by 28%. That leaves out 82 more, which it hadn't settled or hadn't been run for. Of the 17 in hosts other than Ge it missed 3, and was off by 14%, against that guess's 25%."}, "notes": ["Charges from +2 to 0 were calculated, in a supercell of 64 atoms whose images lie 10.4 Å apart. There, at one mean-value k-point, away from Γ, VASP relaxed 14 defect structures with PBEsol, and then, with r²SCAN, the best at each charge that the defect held. A relaxation stops, often at its first step in the second functional, once it is predicted to gain under 4 meV more in the first or 8 meV in the second, and that gain is counted. One that runs out of steps may have up to 50 meV left. The size correction (after Kumagai and Oba) uses a static permittivity of 10 to 60 by axis.", "Each charge's spin was chosen at a k-point that splits degenerate levels, and in PBEsol unless another came close there, so a higher one may be the true one. Only its likeliest places were calculated, so a lower one may have been missed. Only the nearest neighbours are listed, so longer bonds may be left out.", "The remaining notes are on the crystal's structure and ground state.", "The gap in r²SCAN is typically 20 to 30% too narrow, by our tests."], "caution": "Some of these results are doubtful; see the notes after them.", "structure": {"cell": {"a": 5.285, "b": 5.193, "c": 7.742, "beta": 91.37}, "sites": [["W", "4e", 0.2458, 0.2351, 0.2139], ["O", "4e", 0.0395, 0.5372, 0.2827], ["O", "4e", 0.2482, 0.1849, 0.4941], ["O", "4e", 0.4687, 0.5315, 0.7173]], "relaxed_in": "r²SCAN", "starting_structure": "a calculated one from the Materials Project"}, "values": {"host_band_gap_eV": 3.97, "stable_charges": [2, 1, 0], "further_charges_may_be_stable": true, "transition_levels": [{"charges": "+2/+1", "above_valence_band_eV": null, "below_conduction_band_eV": null}, {"charges": "+1/0", "above_valence_band_eV": null, "below_conduction_band_eV": null}]}, "ground_state": {"method": "r²SCAN", "program": "our DFT code", "energy_above_hull_meV_per_atom": 0, "magnetic_order": "none"}, "notes_on_the_results": {"notes": ["VASP then relaxed the perfect cell and two of the defect's structures in DD-RSH-CAM, on the same lattice. The perfect cell's atoms moved by up to 0.14 Å, which gained 0.66 eV, and the defect's structures were given the same moves beforehand. The valence-band top is the perfect cell's highest level, moved by r²SCAN's step from its k-point to the true top. The gap of 3.97 eV is DD-RSH-CAM's by our DFT code on r²SCAN's structure, plus the 0.03 eV by which relaxing widened it at the cell's k-point. These values leave out spin–orbit coupling, which narrows the ground state's gap by 0.02 eV. DD-RSH-CAM's share of exact exchange falls from 100% at short range to 19% at long range, which is the inverse of the crystal's electronic permittivity, and is half way between at 0.4 Å. Where a band edge is made of d levels whose shell isn't full, DD-RSH-CAM's gap can be far too wide: by 1 to 3 eV in the monoxides from MnO to NiO (Liu et al., 2020, J. Phys.: Condens. Matter 32, 015502). In our tests it is 0.7 eV too wide in TiO₂, whose shell is empty, and in LiCoO₂, whose cobalt has no moment, it is 6.5 eV where HSE06 gives 4.2.", "A carrier that is widely spread in r²SCAN isn't shown to be localised in the hybrid. In so small a cell its exchange with itself and the size correction then make its level too deep, so that isn't settled.", "With r²SCAN, VASP also relaxed the states that are stable or nearly so in a larger supercell, of 160 atoms whose images lie 13.9 Å apart, and corrected them likewise. That changed their energies by +0.18 eV at +2. DD-RSH-CAM wasn't run in that cell, and its energies at those charges are given the same changes.", "As the Fermi level rises through the gap, the defect's charge goes from +2 to +1, then 0. (+2/+1) isn't settled, and came out 3.14 eV above the valence-band top and 0.83 eV below the conduction-band bottom. (+1/0) isn't settled: at a charge of 0, a further electron may well be held like the one before it, but this method can't show by how much. It isn't known whether the defect can turn negative.", "Counting from the valence-band top, the study from r²SCAN's energies, in HSE06's gap of 3.1 eV, has (+2/+1) shallow, about 0.064 eV from the conduction-band bottom by a hydrogen-like model; (+1/0) shallow, about 0.016 eV from the conduction-band bottom by a hydrogen-like model.", "At a charge of +2, it has 6 O at 2.07 to 2.42 Å. At a charge of +1, with one unpaired electron and 80% of the atoms' spin on eight W, it has 6 O at 2.08 to 2.48 Å.", "The defect's own relaxation in DD-RSH-CAM gained 0.17 eV at +2 and 0.25 eV at +1.", "The following capture's numbers are only for information, and aren't settled, since its level isn't. At a charge of +1 the defect can capture a hole from the valence-band top, which frees 3.14 eV. The atoms then move, by 4.4 amu^½ Å in mass-weighted distance, and give 0.55 eV to phonons, so the emission peaks at 2.59 eV. Of that relaxation, 0.20 eV is the correction for the cell's size, mostly for the ions' polarisation beyond it. The motion and its forces are only those within the cell. By the forces that set off that motion, the phonons' mean energy is 44 meV, and so the Huang–Rhys factor is 13. That makes the band 0.36 eV wide at half its height in the cold, and 0.44 eV at 300 K. The two states' parabolas cross 3.1 eV up, which is the classical barrier to capture without light. Any error in DD-RSH-CAM's gap passes into these energies.", "The functionals r²SCAN, HSE06 and DD-RSH-CAM agree that this defect can turn positive (a donor level), and that it is stable at a charge of +2, +1 and 0. A level counts here however deep it is, and needn't dope the crystal. Further charges may be stable in each. No level has a value in two of them. These results aren't independent: each hybrid starts from r²SCAN's structures and spins and tries no other charge, and r²SCAN takes HSE06's band edges."]}, "run_times": {"this_property": ["Our DFT code, r²SCAN DFPT permittivity and Born charges with their ground state (16 atoms, 72 k-points, further k-points of its own for the field's response): 39 s on 16 vCPUs (Intel Xeon).", "Our DFT code, RPA@r²SCAN dielectric matrix at one q-point with its ground state (16 atoms, 4 k-points, 886 empty bands, 150 eV screening cutoff): 13 s on 16 vCPUs (AMD EPYC).", "Our DFT code, DD-RSH-CAM single point (16 atoms, 48 k-points): 74 s on 16 vCPUs (Intel Xeon).", "Our DFT code, DD-RSH-CAM's screened stand-in single point with band energies (16 atoms, 48 k-points, bands at 4 k-points): 93 s on 16 vCPUs (AMD EPYC).", "Our DFT code, r²SCAN single point (16 atoms, 48 k-points): 5 s on 4 vCPUs (AMD EPYC).", "Our DFT code, HSE06 single point with band energies (16 atoms, 48 k-points, bands at 4 k-points): 72 s on 16 vCPUs (Intel Xeon).", "Our DFT code, r²SCAN single point with band energies (16 atoms, 96 k-points, bands at 4 k-points): 7 s on 4 vCPUs (AMD EPYC).", "Our DFT code, r²SCAN DFPT Γ-point phonons, permittivity and Born charges with their ground state (16 atoms, 72 k-points, further k-points of its own for the field's response): 84 s on 16 vCPUs (Intel Xeon).", "pydefect, finite-size charge corrections, 17 runs: 2 to 5 s each on 4 vCPUs (AMD EPYC), summing to 53 s.", "Its runs, timed or not, include those on the perfect crystal, and the semilocal search for the defect's structures."]}}